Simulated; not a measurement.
{"step": "CH3N(CH2)CH3* → N(CH3)2* + CH2*", "face": "θ-CuAl₂(001)", "about": "Part of a network of reactions for the thermal atomic layer deposition of CuAl2 on itself. The slab was cut from the crystal at rev-vdW-DF2's lattice (a = 6.044, c = 4.870 Å), and is 7.1 Å thick, with its lowest 55% of atoms held and Al outermost. In rev-vdW-DF2 it had the lowest surface energy of 29 endings of 9 low-index faces that aren't polar, each in its smallest cell, at chemical potentials midway between those of the film's equilibria with its two neighbouring solids. In rev-vdW-DF2's tests of this slab with Cl, CO and an adatom, a finer k-mesh than the energies' moved an energy of adsorption by up to 0.07 eV (5.8%), a wider cell (where the site was the same) by 0.02 eV (1.8%), and more held layers by 0.10 eV (8.0%), where the percentages are of those energies' mean size. The film is taken to be this form of the crystal, though it may grow in another, or be amorphous.", "method": "Plane-wave PAW DFT in our DFT code. rev-vdW-DF2 made the structures and vibrations, from starts that learned potentials proposed, and r²SCAN+rVV10, optB88-vdW and RPBE are single points on those structures. optB88-vdW is close kin to rev-vdW-DF2, so their agreement shows little, and RPBE has no dispersion, so it binds large fragments too weakly. A star marks what is adsorbed. Each fragment is alone in its cell on a clean face, where a film that grows is crowded and rough. Energies are electronic, with no zero-point energy unless they say so. The slab is Al64Cu24, with its lowest 48 atoms held, in a cell of 1.46 nm² by 25 Å, with a dipole correction. Its k-mesh is 3×3 for structures and 3×3 for energies, which are extrapolated from a Gaussian smearing of 0.2 eV. Each energy had a search for lower electronic states. rev-vdW-DF2's also tested for a magnet, and the other methods have spin only where it found one. Wavenumbers are with the slab held still, so by the reduced mass the stretch of a bond to one of its atoms is too low, by up to about half where that atom is much the lighter. Reactants and products are each at their lowest found, and apart, from runs that aren't among those timed here. Atoms count as bonded within 1.22 times the sum of their covalent radii plus 0.1 Å, and hollows of different stacking aren't told apart.", "search": "The learned potential PET-MAD began 18 scans and 40 guesses with the bonds half made, and refined the lowest, which it also tried at 24 other places. Another learned potential climbed from 32 copies of the lowest tops. DFT tried 2 of the lowest paths, and a lower one may exist. Moves between sites and conformers are taken to be faster than the step. One calculator jumped between all these structures, which is the likely cause of any warning on its trajectory's energy.", "known_errors": ["Against 15 barriers of small molecules on Ru, Rh, Ir and NiAl, derived from measurements (three are those of functionals that match molecular beams, one of them RPBE), the mean absolute error was 0.41 eV (46% of the mean size) in rev-vdW-DF2, 0.50 (55%) in r²SCAN+rVV10, 0.35 (39%) in optB88-vdW and 0.16 (18%) in RPBE. On average rev-vdW-DF2 put the 7 from the gas 0.56 eV (77%) too low, the 5 splittings on the surface 0.29 eV (31%) too low and the 3 recombinations 0.28 eV (22%) too high. In rev-vdW-DF2, 29 differences between them of over 0.2 eV (0.87 on average) were 58% off, and 86% had the right sign. So rev-vdW-DF2 missed our pass mark (0.2 eV and 25%, with differences under 50% off and 85% right in sign). RPBE met it. Trends between faces are barely tested. No measured case had a halogen, a precursor or a large ligand, or was on Mo or a silicide.", "A random 162 steps were searched again on PET-MAD alone, about three times as hard and from another seed. In rev-vdW-DF2 its top was over 0.1 eV lower (about 14% of a typical barrier) in 24, and that much higher in 11. Only 10 of the lower ones were converged saddles that lead to the products, and those were at most 0.5 eV lower.", "As a test of the program alone, VASP made r²SCAN+rVV10 single points on the same structures for 1099 steps of smaller fragments without spin. Its barriers differed from our DFT code's by a mean 0.004 eV (0.6% of their mean size), and by at most 0.03."], "outcome": "The top is a saddle that was converged on DFT's forces, with a negative curvature along its mode. DFT relaxations from its two sides gave the structures before and after it. Those could stop at 0.05 eV/Å, so either may be a shelf and no true minimum.", "top_above_the_reactants_eV": {"rev-vdW-DF2": 1.04, "r²SCAN+rVV10": 0.97, "optB88-vdW": 1.03, "RPBE": 1.08, "range": "0.11 eV, 11% of their mean size (0.07 eV without RPBE)"}, "reaction_energy_eV": {"rev-vdW-DF2": -0.84, "r²SCAN+rVV10": -1.21, "optB88-vdW": -0.87, "RPBE": -0.82, "range": "0.39 eV, 42% of their mean size (0.37 eV without RPBE)", "signs": "agree"}, "rates": {"about": "By transition-state theory, at kT/h over the highest in free energy of the top and the two sides, with no tunnelling, diffusion or count of equivalent paths. Where two fragments meet, a constant is per site, and is to be multiplied by both coverages. The adsorbate's atoms vibrate harmonically on a rigid slab, with imaginary modes and those under 50 cm⁻¹ raised to that, which understates the entropy of what is loosely bound.", "°C": [200, 300, 400], "forward": {"rev-vdW-DF2_zero_point_change_to_the_top_eV": -0.13, "rev-vdW-DF2_prefactor_over_the_top_at_300_°C_per_s": "2.9e+13", "log10_rate_constant_per_s": {"rev-vdW-DF2": [3.7, 5.5, 6.8], "r²SCAN+rVV10": [4.4, 6.1, 7.3], "optB88-vdW": [3.8, 5.6, 6.8], "RPBE": [3.3, 5.1, 6.5], "range": [1.1, 1.0, 0.8], "range_without_RPBE": [0.7, 0.6, 0.5]}}, "backward": {"rev-vdW-DF2_zero_point_change_to_the_top_eV": 0.0, "rev-vdW-DF2_prefactor_over_the_top_at_300_°C_per_s": "6.7e+12", "log10_rate_constant_per_s": {"rev-vdW-DF2": [-7.3, -3.8, -1.3], "r²SCAN+rVV10": [-10.5, -6.4, -3.5], "optB88-vdW": [-7.5, -4.0, -1.5], "RPBE": [-7.4, -3.9, -1.4], "range": [3.2, 2.6, 2.2], "range_without_RPBE": [3.2, 2.6, 2.2]}}}, "in_rev-vdW-DF2": {"apart": {"CH3N(CH2)CH3*": "C to 1 Al; N to 1 Al", "CH2*": "C to 2 Al", "N(CH3)2*": "N to 2 Al"}, "along_the_path": {"before": {"eV_against_the_top_on_the_structures_mesh": -0.96, "parting_C1–N4_Å": 1.53, "bonded": "C to 1 Al; N to 1 Al"}, "top": {"eV_against_the_top_on_the_structures_mesh": 0.0, "parting_C1–N4_Å": 2.06, "bonded": "C to 2 Al; N to 1 Al"}, "after": {"eV_against_the_top_on_the_structures_mesh": -1.76, "parting_C1–N4_Å": 3.35, "bonded": "C to 2 Al; N to 2 Al"}}, "at_the_top": {"bonds_to_the_slab_Å": {"C1–Al(s)": [2.02, 2.25], "N4–Al(s)": [1.91]}, "own_bonds_Å": {"N4–C5": 1.45, "N4–C9": 1.45}, "bader_charge_e": -1.32, "bader_charges_e": {"C1": -0.92, "N4": -1.15, "C5": 0.32, "C9": 0.32}, "work_function_eV": {"clean": 4.06, "with_it": 3.6}, "largest_move_of_a_slab_atom_Å": 0.38, "wavenumbers_cm-1": "374i 74 104 131 180 193 223 256 269 277 439 491 537 851 898 928 1018 1061 1106 1150 1216 1291 1375 1395 1413 1423 1429 1441 2882 2886 2935 2938 2946 2984 2986 3031", "structure_Å": "C1 0.00 0.00 1.61; H2 -0.79 -0.49 2.20; H3 0.49 0.79 2.20; N4 1.40 -1.40 2.17; C5 0.72 -2.43 2.94; H6 -0.12 -2.85 2.37; H7 1.42 -3.26 3.16; H8 0.34 -2.03 3.90; C9 2.43 -0.72 2.94; H10 2.03 -0.34 3.89; H11 2.85 0.11 2.36; H12 3.26 -1.42 3.16; Al(s) 1.28 -1.28 0.27; Al(s) -0.79 0.79 -0.07"}}, "run_times": ["a search for a fragment's poses with the learned potential PET-MAD (100 atoms): 548 s on 16 vCPUs (AMD EPYC).", "a search for a step's saddles with the learned potential PET-MAD (100 atoms): 640 s on 16 vCPUs (AMD EPYC).", "rev-vdW-DF2 search for a saddle and its ends in our DFT code, with the learned potential PET-MAD choosing the steps (100 atoms): 1,095 s on 16 vCPUs (AMD EPYC).", "rev-vdW-DF2 relaxation of a slab in our DFT code (88 atoms): 45 s on 16 vCPUs (AMD EPYC).", "rev-vdW-DF2 single point on a slab in our DFT code, with a search for lower electronic states, 3 runs (88 to 100 atoms): 29 to 282 s each on 16 vCPUs (AMD EPYC).", "r²SCAN+rVV10 single point on a slab in our DFT code, with a search for lower electronic states, 2 runs (88 to 100 atoms): 112 to 172 s each on 16 vCPUs (AMD EPYC).", "optB88-vdW single point on a slab in our DFT code, with a search for lower electronic states, 2 runs (88 to 100 atoms): 32 to 61 s each on 16 vCPUs (AMD EPYC).", "RPBE single point on a slab in our DFT code, with a search for lower electronic states, 2 runs (88 to 100 atoms): 34 to 51 s each on 16 vCPUs (AMD EPYC).", "searches for saddles and their ends with a learned potential, and not DFT (100 atoms): 22 s on one shared H100.", "rev-vdW-DF2 force constants of an adsorbate by finite differences in our DFT code, 2 runs (100 atoms): 1,063 to 1,438 s each on 16 vCPUs (AMD EPYC)."]}